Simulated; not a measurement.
{"formula": "FeNi5Pt2", "space_group": "I4/mmm", "property": "plasma frequency and Fermi velocity", "method": {"name": "r²SCAN", "program": "The DFT code and BoltzTraP2 26.3.1", "known_error": "In our tests on 28 metals, its plasma frequencies missed the measured ones by 13% in the median and were mostly too high, most of all in the magnets Fe and FeSn, at 1.7 and 2.6 times the measured."}, "notes": ["BoltzTraP2 interpolated the bands from 10820 irreducible k-points. The sums over the Fermi surface are at 300 K, without spin–orbit coupling. The plasma frequency is Drude's, unscreened. All electrons are taken to have one mean free path λ, which isn't calculated. Correlations that make electrons heavier are left out.", "These are the figures of the magnetic order that is given, and can change much with that order.", "The remaining notes are on the crystal's structure and ground state.", "r²SCAN puts the magnetic metals Cr, Fe and Co too low in energy beside many of their compounds, so one that has been made can seem unstable, most of all where that element is among its competing phases.", "r²SCAN can give a metal moments that are too large, or that the real one lacks, and can choose the wrong order."], "caution": "The crystal's structure or ground state is in some doubt; see the notes after the results.", "values": {"plasma_frequency_eV": 5.73, "rms_fermi_velocity_1e5_m_per_s": 4.39, "resistivity_times_mean_free_path_1e-16_ohm_m2": 8.66, "lowest_plasma_frequency_eV": 5.03, "highest_plasma_frequency_eV": 6.05, "resistivity_times_mean_free_path_along_best_axis_1e-16_ohm_m2": 7.43, "resistivity_times_mean_free_path_along_worst_axis_1e-16_ohm_m2": 12.9, "spin_polarisation_of_current_percent": 60}, "structure": {"cell": {"a": 3.71, "c": 14.017}, "sites": [["Fe", "2a", 0, 0, 0], ["Ni", "2b", 0, 0, 0.5], ["Ni", "8g", 0, 0.5, 0.116], ["Pt", "4e", 0, 0, 0.2535]], "relaxed_in": "r²SCAN", "starting_structure": "a calculated one from the Alexandria database"}, "ground_state": {"method": "r²SCAN", "program": "dft", "energy_above_hull_meV_per_atom": 65, "magnetic_order": "ferromagnetic"}, "notes_on_the_results": {"notes": ["The plasma frequency is 6.05 eV in the ab plane and 5.03 along c, with a root mean square of 5.73.", "The resistivity times λ is 7.43 × 10⁻¹⁶ Ω m² in the ab plane and 12.9 along c, with a harmonic mean of 8.66.", "The mean plasma frequency is 5.13 eV for the majority spin and 2.56 eV for the minority spin, which add in squares. In these sums the two spins have 0.18 and 0.60 states per eV and atom, with root-mean-square velocities of 8.14 and 2.24 × 10⁵ m/s. With one relaxation time, the current's spin polarisation is 60%, in favour of the majority spin.", "The remaining notes are on the crystal's structure and ground state.", "Another structure of this formula, one from Alexandria in space group Pbam, lies 63 meV per atom below the crystal."]}, "run_times": {"this_property": ["r²SCAN single point with band energies, 45 runs (8 atoms, 1,125 k-points, spin-polarised): from 16 s (bands at 415 k-points) to 41 s (bands at 320 k-points) on 16 vCPUs, summing to 19 min.", "BoltzTraP2, band interpolation and Boltzmann transport, 4 runs (8 atoms, 18 bands): from 26 s (87 irreducible k-points) to 59 s (1,368 irreducible k-points) on 4 vCPUs (Intel Xeon), summing to 2.9 min.", "BoltzTraP2, band interpolation and Boltzmann transport, 2 runs (8 atoms, 18 bands): 1.9 min (3,738 irreducible k-points) and 9.7 min (10,820 irreducible k-points) on 32 vCPUs.", "Together these used 11 vCPU-hours."]}}